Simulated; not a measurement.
{"material": "amorphous Ge₄₅S₅₅", "nominal_atomic_percent": {"Ge": 45.0, "S": 55.0}, "how_its_cells_were_made": "A learned potential (a NEP) cooled 6 melts of about 100 atoms (starting temperature 1200 K) at 0.7 K/ps, under 0.3 GPa, and another, PET-MAD, annealed them. VASP, in r²SCAN+rVV10 without spin, then relaxed each glass's atoms and volume at 0 K. The melts were cooled under a load, which was chosen to bring six trial glasses near their measured densities. So fast a quench leaves more disorder than a real glass has, and the composition may really crystallise or unmix.", "cells": 6, "density": {"method": "The volume that VASP's r²SCAN+rVV10 gave after the learned potential's quench.", "known_error": "It was about 4% under the measured density in 32 chalcogenide glasses and films.", "g_per_cm3": 3.41}, "thermal_conductivity": {"method": "Calculated by the harmonic theory of Allen and Feldman, in r²SCAN+rVV10 without spin, by our plane-wave PAW DFT code. That relaxed each cell's atoms again at its volume, to 0.003 eV/Å, and found its force constants by perturbation theory, at 300 eV and Γ. They were interpolated to 4×4×4 wavevectors, with the long-ranged forces of the Born charges. A mode's diffusivity sums its couplings to the others by the heat flux, and we gave that sum's delta function a Gaussian's standard deviation of 0.55 to 0.58 meV, which is four spacings of the lower half of the modes. The modes have Bose–Einstein statistics, and the structure is frozen at every temperature. Anharmonicity, the long free paths of sound waves, any electrons' heat and a film's interfaces are left out.", "known_error": "It usually reads low, and it failed its check on changes. For about 35 chalcogenide glasses and films at room temperature, it gave a median of about 0.75 of the measured value, and 0.6 to 1.15 for eight in ten. Most bulk selenides read about 0.7, as did Ge₂Sb₂Te₅, the best-measured film, while one laboratory's films and two Te-rich glasses mostly read high. It followed the changes among bulk Ge–Ga–Se glasses, but among like tellurides it did worse than assuming none. Other temperatures are unchecked, and many such glasses soften or crystallise below 600 K.", "numerical_tests": "In tests on about ten chalcogenide cells, another k-point moved the value at 300 K by up to 4%, and the recommended 500 eV by about 1% at most. Leaving out the Born charges' forces lowered it by 2 to 6%. VASP's force constants, with our own sum, gave 7% more in one cell. Twice the atoms moved GeSe₂'s by −1 ± 3%.", "at_300_k_w_per_m_k": 0.251, "its_standard_error_over_the_cells": 0.009, "by_cell_at_300_k_w_per_m_k": {"1": 0.269, "2": 0.272, "3": 0.231, "4": 0.265, "5": 0.219, "6": 0.252}, "thermal_diffusivity_at_300_k_mm2_per_s": 0.164, "by_temperature_w_per_m_k": {"100 K": 0.202, "150 K": 0.227, "200 K": 0.24, "250 K": 0.247, "300 K": 0.251, "400 K": 0.256, "500 K": 0.258, "600 K": 0.259}}, "minimum_thermal_conductivity": {"method": "Cahill and Pohl's formula, for comparison, with the speeds of sound from Voigt's averages of VASP's r²SCAN+rVV10 elastic constants. For those a learned potential proposed how the ions follow a strain.", "known_error": "It reads high. For about 35 chalcogenides, the value at 300 K was a median 1.3 times the measured one, and 1.1 to 2.1 for eight in ten. Such cells' Young's moduli average about 14% under the measured ones, so the speeds are probably a little low.", "longitudinal_and_transverse_speeds_km_per_s": [3.27, 1.85], "at_300_k_w_per_m_k": 0.45, "at_high_temperature_w_per_m_k": 0.46}, "thermodynamics": {"method": "Our harmonic sums over the same r²SCAN+rVV10 modes of our DFT code, at constant volume.", "known_error": "They weren't checked against measurements. They leave out anharmonicity, expansion, the glass transition and the configurational entropy.", "heat_capacity_j_per_g_k": {"100 K": 0.276, "150 K": 0.357, "200 K": 0.404, "250 K": 0.432, "300 K": 0.449, "400 K": 0.468, "500 K": 0.478, "600 K": 0.483}, "vibrational_entropy_at_300_k_j_per_k_and_mole_of_atoms": 32.6, "zero_point_energy_mev_per_atom": 37.5}, "vibrations": {"method": "Our sums over the same harmonic r²SCAN+rVV10 modes and Allen–Feldman diffusivities of our DFT code, with the cells pooled. A participation ratio is 1 where all atoms share a mode's energy equally.", "known_error": "They weren't checked against measurements. In four cells of various glasses, VASP's wavenumbers agreed within about 5 cm⁻¹ (root mean square). So small a cell describes the lowest band poorly, and overstates a localised mode's participation ratio.", "columns": ["per cent of the modes", "their mean diffusivity in mm²/s", "per cent of the conductivity at 300 K", "their mean participation ratio at Γ", "per cent of the infrared intensity at Γ, by the Born charges of every cell"], "by_wavenumber_per_cm": {"0 to 50": [7.2, 0.504, 24.3, 0.43, 0.9], "50 to 100": [18.4, 0.28, 34.4, 0.44, 3.7], "100 to 150": [18.3, 0.169, 20.3, 0.41, 6.5], "150 to 200": [12.1, 0.096, 7.4, 0.31, 7.4], "200 to 250": [7.3, 0.045, 2.0, 0.14, 10.8], "250 to 300": [8.8, 0.06, 3.1, 0.13, 21.4], "300 to 350": [12.2, 0.063, 4.2, 0.16, 24.1], "350 to 400": [10.6, 0.063, 3.5, 0.16, 18.5], "400 to 450": [5.0, 0.031, 0.8, 0.08, 6.6], "450 to 500": [0.1, 0.001, 0.0, 0.04, 0.1]}}, "dielectric_response": {"method": "Perturbation theory in r²SCAN+rVV10 by our DFT code, on one shifted k-point, with the ions' part from the harmonic modes at Γ. One soft mode can dominate that part in a cell, so these are medians over every cell.", "known_error": "These weren't checked against measurements, and defect levels in a quenched cell's gap can inflate them. In 99 chalcogenide cells the electronic constant was a median 6% above that of a method in VASP, and the static one 9%. In cells 1, 2, 4, 5 and 6, the program warned that the k-points may be too few for this response.", "electronic_dielectric_constant": 8.05, "static_dielectric_constant": 15.4, "mean_born_charges_e": {"Ge": 2.33, "S": -1.9}}, "run_times": ["r²SCAN+rVV10 relaxation, perturbation theory with a field and Allen–Feldman sums in our DFT code, 6 runs (100 atoms): 419 to 643 s each on 16 vCPUs (AMD EPYC)."]}